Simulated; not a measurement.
{"formula": "La6Ti2O5S8", "space_group": "P2_1/m", "property": "relaxed structure and formation energy", "method": {"name": "r²SCAN", "program": "dft", "known_error": "On compounds other than oxides and halides in our tests, it missed measured formation enthalpies by 0.06 eV per atom and volumes by 1.6% on average. Its competing phases and elements may have used any of our builds. Put on one zero, their energies agreed within 0.13 meV per atom in nine of ten, but about one magnetic run in fifty ended in another state."}, "notes": ["A learned potential took the relaxation's first steps, and DFT finished it. No distortion of lower symmetry was looked for, except any that an order of spins or orbitals brings, so the crystal may be unstable against one.", "The hull is built from a list of measured and predicted phases of these elements, in the same method. Most of those were relaxed by a learned potential and then loosely by DFT, which in a few left the potential's cell as it was.", "In our tests the cohesive energies of 22 transition metals missed by 0.4 eV per atom on average, and a compound carries its elements' errors in proportion.", "A label such as La1 counts that element's sites, in the structure's order.", "Our list of phases has no other structure of this formula, so none was compared.", "The gap in r²SCAN is typically 20 to 30% too narrow, by our tests."], "structure": {"cell": {"a": 12.765, "b": 4.011, "c": 16.493, "beta": 97.1}, "sites": [["La", "2e", 0, 0.25, 0.1198], ["La", "2e", 0.0679, 0.25, 0.3828], ["La", "2e", 0.3958, 0.25, 0.3735], ["La", "2e", 0.6146, 0.25, 0.1026], ["La", "2e", 0.6804, 0.25, 0.8516], ["La", "2e", 0.7297, 0.25, 0.3975], ["Ti", "2e", 0.156, 0.25, 0.732], ["Ti", "2e", 0.442, 0.25, 0.7268], ["O", "2e", 0.2886, 0.25, 0.6927], ["O", "2e", 0.4541, 0.25, 0.8387], ["O", "2e", 0.5666, 0.25, 0.2817], ["O", "2e", 0.5836, 0.25, 0.7136], ["O", "2e", 0.8475, 0.25, 0.283], ["S", "2e", 0.0878, 0.25, 0.5681], ["S", "2e", 0.1969, 0.25, 0.8725], ["S", "2e", 0.2252, 0.25, 0.2312], ["S", "2e", 0.392, 0.25, 0.0348], ["S", "2e", 0.4308, 0.25, 0.5618], ["S", "2e", 0.7642, 0.25, 0.5761], ["S", "2e", 0.8872, 0.25, 0.9541], ["S", "2e", 0.9723, 0.25, 0.7452]], "relaxed_in": "r²SCAN", "before_relaxation": {"source": "a calculated one from the Materials Project", "space_group": "P2_1/m", "cell": {"a": 12.771, "b": 4.02, "c": 16.486, "beta": 97.04}, "sites": [["La", "2e", 0.0016, 0.25, 0.1195], ["La", "2e", 0.0682, 0.25, 0.3826], ["La", "2e", 0.3959, 0.25, 0.3738], ["La", "2e", 0.6152, 0.25, 0.1016], ["La", "2e", 0.68, 0.25, 0.8513], ["La", "2e", 0.7309, 0.25, 0.3977], ["Ti", "2e", 0.1533, 0.25, 0.7324], ["Ti", "2e", 0.4411, 0.25, 0.726], ["O", "2e", 0.2871, 0.25, 0.6919], ["O", "2e", 0.4528, 0.25, 0.8394], ["O", "2e", 0.5669, 0.25, 0.2828], ["O", "2e", 0.5846, 0.25, 0.713], ["O", "2e", 0.8504, 0.25, 0.2828], ["S", "2e", 0.0866, 0.25, 0.5678], ["S", "2e", 0.1955, 0.25, 0.8734], ["S", "2e", 0.2256, 0.25, 0.2308], ["S", "2e", 0.3921, 0.25, 0.0351], ["S", "2e", 0.4303, 0.25, 0.5611], ["S", "2e", 0.7644, 0.25, 0.5763], ["S", "2e", 0.8866, 0.25, 0.9544], ["S", "2e", 0.9693, 0.25, 0.7457]]}}, "values": {"formation_energy_eV_per_atom": -2.87, "energy_above_hull_meV_per_atom": 3, "cohesive_energy_eV_per_atom": 6.24, "band_gap_eV": 1.7, "gap_is_direct": true, "least_direct_gap_eV": 1.7, "density_g_per_cm3": 5.02, "volume_Å3_per_atom": 19.95, "magnetic_order": "none", "dimensions_of_bonding": 3, "is_polar": false, "nearest_neighbours_Å": {"Ti–O": 1.83, "Ti–S": 2.31, "La–O": 2.44, "La–S": 2.78}, "neighbours": {"La1": "8 S at 2.83 to 3.23 Å and 1 O at 3.51 Å", "La2": "8 S at 2.91 to 3.40 Å and 1 O at 3.08 Å", "La3": "3 O (2 at 2.50 and 1 at 2.80 Å, the nearest two 107° apart) and 6 S (1 at 3.00, 2 at 3.05 and 3 at 3.08 Å)", "La4": "3 O (2 at 2.44 and 1 at 3.09 Å, the nearest two 111° apart) and 5 S (1 at 2.92, 2 at 3.02 and 2 at 3.12 Å)", "La5": "2 O at 2.45 and 2.87 Å and 5 S (2 at 2.78, 1 at 2.95 and 2 at 2.97 Å)", "La6": "4 O (2 at 2.49, 1 at 2.55 and 1 at 2.64 Å) and 5 S (1 at 2.92, 2 at 3.00 and 2 at 3.07 Å)", "Ti1": "3 O (1 at 1.89 and 2 at 2.02 Å) and 3 S (1 at 2.31, 1 at 2.38 and 1 at 2.74 Å) [TiO₃S₃ octahedron, uneven bonds, angles 81 to 104°]", "Ti2": "5 O at 1.83 to 2.01 Å and 1 S at 2.71 Å [TiO₅S octahedron, uneven bonds, angles 78 to 104°]", "O1": "2 Ti at 1.89 and 1.97 Å (144° apart) and 2 La at 2.49 Å", "O2": "1 Ti at 1.83 Å and 3 La (2 at 2.44 and 1 at 2.87 Å)", "O3": "2 Ti at 2.01 Å (171° apart) and 3 La (1 at 2.64, 1 at 2.80 and 1 at 3.09 Å)", "O4": "1 Ti at 1.85 Å and 3 La (1 at 2.45 and 2 at 2.50 Å)", "O5": "2 Ti at 2.02 Å (166° apart) and 3 La (1 at 2.55, 1 at 3.08 and 1 at 3.51 Å)", "S1 and S5": "1 Ti at 2.71 to 2.74 Å and 5 La at 3.00 to 3.08 Å", "S2 and S8": "1 Ti at 2.31 to 2.38 Å and 4 La at 2.91 to 3.23 Å", "S3": "5 La at 2.78 to 3.40 Å", "S4 and S6": "5 La at 2.92 to 3.05 Å", "S7": "4 La (2 at 2.83, 1 at 2.93 and 1 at 2.95 Å)"}, "shortest_distances_of_other_pairs_Å": {"La–Ti": 3.39, "Ti–Ti": 3.66}, "lowest_mixture_of_other_formulas": [{"formula": "La10OS14", "space_group": "I4_1/acd", "share_of_atoms": 0.595, "formation_energy_eV_per_atom": -2.622, "structure_is_from": "the Materials Project"}, {"formula": "La4Ti3O8S4", "space_group": "C2", "share_of_atoms": 0.226, "formation_energy_eV_per_atom": -3.171, "structure_is_from": "the Materials Project"}, {"formula": "TiO2", "space_group": "I4_1/amd", "share_of_atoms": 0.179, "formation_energy_eV_per_atom": -3.326, "structure_is_from": "the Materials Project"}], "energy_above_that_mixture_meV_per_atom": 3}, "notes_on_the_results": {"notes": ["Through its 1 to 4 O and 5 to 8 S, each La shares faces with 0 to 5 La and 0 to 4 Ti, edges with 4 to 9 La and 0 to 2 Ti, and corners with 5 to 8 La and 0 to 2 Ti. Through its 3 O and 3 S, Ti1 shares faces with 6 La, and corners with 3 La and 3 Ti (Ti–O–Ti 144 to 166°). Through its 5 O and 1 S, Ti2 shares faces with 4 La, edges with 3 La, and corners with 1 La and 3 Ti (Ti–O–Ti 144 to 171°).", "The formation energy is relative to double hcp La, ω-Ti (lower in r²SCAN than its usual form), O₂ molecules and orthorhombic S₈.", "The TiO₂ in the mixture lies 14 meV per atom below its usual form, which is in space group P4_2/mnm (COD 9001681).", "The relaxed crystal is itself among the listed phases, one from the Materials Project, and the Materials Project or the COD lists a sample in its space group.", "No moments survive from a start with parallel spins.", "The band gap is direct, at Γ."]}, "run_times": {"relaxation_and_ground_state": ["The learned potential PET-MAD, first guess at the structure, which DFT may not use (42 atoms): 12 s on 4 vCPUs (AMD EPYC).", "r²SCAN single point, 2 runs (42 atoms): 20 s (48 k-points) and 21 s (12 k-points, spin-polarised) on 16 vCPUs (AMD EPYC).", "r²SCAN relaxation (42 atoms, 12 k-points, 8 steps): 28 s on 16 vCPUs (AMD EPYC).", "r²SCAN single point with band energies, 2 runs (42 atoms, 12 k-points): 15 s (bands at 5 k-points) and 40 s (bands at 37 k-points) on 16 vCPUs (AMD EPYC).", "Together these used 34 vCPU-minutes."]}}